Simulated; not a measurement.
{"formula": "LaAuSb2", "space_group": "I4/mmm", "property": "plasma frequency and Fermi velocity", "method": {"name": "r²SCAN+rVV10", "program": "The DFT code and BoltzTraP2 26.3.1", "known_error": "In our tests on 28 metals, its plasma frequencies missed the measured ones by 13% in the median and were mostly too high, most of all in the magnets Fe and FeSn, at 1.7 and 2.6 times the measured."}, "notes": ["BoltzTraP2 interpolated the bands from 1624 irreducible k-points. The sums over the Fermi surface are at 300 K, without spin–orbit coupling. The plasma frequency is Drude's, unscreened. All electrons are taken to have one mean free path λ, which isn't calculated. Correlations that make electrons heavier are left out."], "caution": "The crystal's structure or ground state is in some doubt; see the notes after the results.", "structure": {"cell": {"a": 4.429, "c": 21.26}, "sites": [["La", "4e", 0, 0, 0.1224], ["Au", "4d", 0, 0.5, 0.25], ["Sb", "4c", 0, 0.5, 0], ["Sb", "4e", 0, 0, 0.3339]], "relaxed_in": "r²SCAN+rVV10", "starting_structure": "a calculated one from the Alexandria database"}, "values": {"plasma_frequency_eV": 4.44, "rms_fermi_velocity_1e5_m_per_s": 9.4, "resistivity_times_mean_free_path_1e-16_ohm_m2": 26.1, "lowest_plasma_frequency_eV": 1.42, "highest_plasma_frequency_eV": 5.34, "resistivity_times_mean_free_path_along_best_axis_1e-16_ohm_m2": 18.4, "resistivity_times_mean_free_path_along_worst_axis_1e-16_ohm_m2": 156}, "ground_state": {"method": "r²SCAN+rVV10", "program": "dft", "energy_above_hull_meV_per_atom": 39, "magnetic_order": "none"}, "notes_on_the_results": {"notes": ["The plasma frequency is 5.34 eV in the ab plane and 1.42 along c, with a root mean square of 4.44. On their own k-mesh, these sums have 0.22 states per eV and atom at the Fermi level.", "The resistivity times λ is 18.4 × 10⁻¹⁶ Ω m² in the ab plane and 156 along c, with a harmonic mean of 26.1.", "The remaining notes are on the crystal's structure and ground state.", "Another structure of this formula, a measured one (COD 1510213) in space group P4/nmm, lies 8 meV per atom below the crystal."]}, "run_times": {"this_property": ["r²SCAN+rVV10 single point with band energies (8 atoms, 243 k-points, bands at 60 k-points): 16 s on 4 vCPUs (Intel Xeon).", "r²SCAN+rVV10 single point with band energies, 8 runs (8 atoms, 243 k-points): from 6 s (bands at 108 k-points) to 40 s (bands at 1,624 k-points) on 16 vCPUs (AMD EPYC), summing to 2.0 min.", "BoltzTraP2, band interpolation and Boltzmann transport, 5 runs (8 atoms): from 7 s (4 bands, 60 irreducible k-points) to 24 s (5 bands, 1,624 irreducible k-points) on 4 vCPUs (AMD EPYC), summing to 57 s.", "Together these used 36 vCPU-minutes."]}}